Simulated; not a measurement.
{"formula": "HfNb2", "space_group": "I4/mmm", "property": "electric field gradients and quadrupole couplings", "method": {"name": "r²SCAN", "program": "dft", "known_error": "In our tests on 74 crystals, 83 quadrupole couplings of various elements lay typically 10% from the measured ones, and within 25% four times in five, though small ones can be far off."}, "notes": ["The gradients are for atoms at rest. Vzz is the tensor's principal value of largest size. A coupling is the size of eQVzz/h, for the isotope's tabulated quadrupole moment Q (Stone, IAEA, INDC(NDS)-0833, 2021).", "Spin–orbit coupling is left out, which can move the gradients at and beside Hf. In our tests it moved some heavy elements' by next to nothing, and Bi's in Bi₂Se₃ by over half."], "caution": "Some of these results are doubtful; see the notes after them.", "values": {"sites": {"Hf": {"Vzz_1e21_V_per_m2": -14.3, "asymmetry": 0.0, "isotope": "177Hf", "quadrupole_coupling_size_MHz": 1162, "highest_NQR_line_MHz": 249}, "Nb": {"Vzz_1e21_V_per_m2": 4.0, "asymmetry": 0.0, "Vzz_axis": "along c", "isotope": "93Nb", "quadrupole_coupling_size_MHz": 30.9, "highest_NQR_line_MHz": 5.15}}}, "structure": {"cell": {"a": 3.374, "c": 10.237}, "sites": [["Hf", "2a", 0, 0, 0], ["Nb", "4e", 0, 0, 0.3184]], "relaxed_in": "r²SCAN", "starting_structure": "a calculated one from the Alexandria database"}, "ground_state": {"method": "r²SCAN", "program": "dft", "energy_above_hull_meV_per_atom": 42, "magnetic_order": "none"}, "notes_on_the_results": {"notes": ["By Löwdin's projections, Nb's d orbitals hold 4.43 electrons, and dxy + dx²−y² − (dxz + dyz)/2 − dz² is +0.06, with z along the axis of Vzz. These counts move charge from anions to cations, so they compare only between sites with like neighbours, and to about 0.03 electron. A positive imbalance makes Vzz more positive, but uneven p orbitals, which aren't counted, often outweigh it.", "At Hf, a coarser mesh of k-points may change the gradient by up to a quarter, or by 0.04 × 10²¹ V/m² where it is small.", "The remaining notes are on the crystal's structure and ground state.", "Another structure of this formula, one from OQMD in space group P6_3/mmc, lies 15 meV per atom below the crystal."]}, "run_times": {"this_property": ["r²SCAN single point with electric field gradients (3 atoms, 18,432 k-points): 9 s on 16 vCPUs (AMD EPYC).", "r²SCAN single point with electric field gradients (3 atoms, 6,912 k-points): 36 s on 4 vCPUs (Intel Xeon).", "r²SCAN single point (3 atoms, 4,000 k-points): 35 s on 4 vCPUs (Intel Xeon).", "Together these used 7.1 vCPU-minutes."]}}